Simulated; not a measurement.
{"formula": "Li6FeBr6Cl2", "space_group": "I4/mmm", "property": "orbital make-up of the electronic states", "method": {"name": "r²SCAN+U (U = 2.5 eV on Fe), with Löwdin's projections of the states", "program": "our DFT code", "known_error": "In our tests on eleven compounds of Cr to Ni, VASP's U, which acts on other orbitals than our DFT code's, gave the d states 1 to 9 points more of the valence edge, in one made the lowest empty state another band's, and moved the d states' centre up by up to 0.4 eV and the anion's p down by up to 0.6 in the five where those were compared, while another choice of orbitals often changes a share by 10 to 60% of itself."}, "notes": ["Our DFT code projects the states on free atoms' orbitals, made orthogonal by Löwdin's method, and our own script averages over energy, so counts and shares are approximate.", "A shell's centre is the mean energy of the middle 80% of its filled states, over all its element's atoms, and its marks are the means around their 10% and 90% points. Its count includes its share of the bonds, so a formally empty shell has one too.", "Energies are from the valence-band top, and states are counted down to −12 eV, or −17 for Br 4p and Cl 3p. A shell may have gaps between its marks, so its centre is a mean and needn't be a level. Weight in a distant band can pull a mark far out, and the centre too.", "The U lowers the filled states of the shell that it acts on and raises the empty ones, so these figures depend on its size.", "The shares of the highest filled and the lowest empty state are means over any states that are degenerate with them. Those within 0.3 eV can differ, since a flatter band nearby can outweigh that state.", "The rest of the states lies in shells that aren't named, such as most elements' outer s, or in no orbital, as between the atoms. Most metals' empty p shells aren't projected on, so their neighbours' counts and shares take in part of that weight.", "These states are calculated without spin–orbit coupling, which would split Br 4p.", "The remaining notes are on the crystal's structure and ground state.", "In our tests on five chlorides and bromides, the gap in r²SCAN with a U was up to 1.5 eV too narrow.", "r²SCAN+U can choose the wrong magnetic order, or give one to a crystal that really has none.", "With a U, an order of the d orbitals can distort a crystal far more than it really does."], "caution": "The crystal's structure or ground state is in some doubt; see the notes after the results.", "values": {"filled_shells": {"Fe 3d": {"electrons_per_atom": 6.2, "centre_eV": -3.41, "lower_mark_eV": -4.8, "upper_mark_eV": -0.1}, "Br 4p": {"electrons_per_atom": 5.7, "centre_eV": -1.97, "lower_mark_eV": -3.5, "upper_mark_eV": -0.8}, "Cl 3p": {"electrons_per_atom": 5.8, "centre_eV": -2.11, "lower_mark_eV": -3.2, "upper_mark_eV": -1.2}}, "shares_within_0.3_eV_of_the_valence_band_top_percent": {"Fe 3d": 51, "Br 4p": 47, "Cl 3p": 1, "the rest": 1}, "shares_within_0.3_eV_of_the_conduction_band_bottom_percent": {"Fe 3d": 93, "Br 4p": 4, "the rest": 3}, "shares_of_the_highest_filled_state_percent": {"Fe 3d": 84, "Br 4p": 15, "the rest": 1}, "shares_of_the_lowest_empty_state_percent": {"Fe 3d": 92, "Br 4p": 5, "the rest": 3}}, "structure": {"cell": {"a": 7.61, "c": 10.809}, "sites": [["Li", "4c", 0, 0.5, 0], ["Li", "8f", 0.25, 0.25, 0.25], ["Fe", "2a", 0, 0, 0], ["Br", "4e", 0, 0, 0.2456], ["Br", "8h", 0.2445, 0.2445, 0], ["Cl", "4d", 0, 0.5, 0.25]], "relaxed_in": "r²SCAN+U (U = 2.5 eV on Fe)", "starting_structure": "a calculated one, made by putting other elements into a structure from the Materials Project or the Crystallography Open Database and relaxing it with the learned potential PET-OMat"}, "ground_state": {"method": "r²SCAN+U", "program": "our DFT code", "energy_above_hull_meV_per_atom": 15, "magnetic_order": "antiferromagnetic"}, "notes_on_the_results": {"notes": ["The remaining notes are on the crystal's structure and ground state.", "The crystal's structure is within 0.1 Å of space group Fm-3m.", "The crystal's relaxation began in space group Fm-3m with 15 atoms in the primitive cell, and didn't keep that symmetry.", "The electrons with a U may settle in several states, and this is the lowest that a search found in this cell."]}, "run_times": {"this_property": ["Our DFT code, r²SCAN+U single point with density of states (30 atoms, 48 k-points, 384-point k-mesh for the density of states, spin-polarised): 2.2 min on 16 vCPUs (Intel Xeon)."]}}